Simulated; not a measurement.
{"step": "Si3H8* → SiH3SiH2SiH2* + H*", "covered_by": "PF3*, 5 in the cell, or 4.3 a nm²", "face": "CoSi(100)", "about": "Part of a network of reactions for the thermal atomic layer deposition of CoSi on itself. The slab was cut from the crystal at rev-vdW-DF2's lattice (a = 4.419 Å), and is 7.5 Å thick, with its lowest 50% of atoms held and Co and Si outermost. In rev-vdW-DF2 it had the lowest surface energy, by only 1 to 3%, of 29 endings of 6 low-index faces that aren't polar, each in its smallest cell, at chemical potentials midway between those of the film's equilibria with its two neighbouring solids. In rev-vdW-DF2's tests of this slab with Cl, CO and an adatom, a finer k-mesh than the energies' moved an energy of adsorption by up to 0.008 eV (0.5%), a wider cell (where the site was the same) by 0.005 eV (0.3%), and more held layers by 0.01 eV (0.7%), where the percentages are of those energies' mean size. The clean slab has no moment in rev-vdW-DF2, but r²SCAN+rVV10 has a magnetic state that is 20 meV an atom lower, which isn't used.", "method": "Plane-wave PAW DFT in our DFT code. rev-vdW-DF2 made the structures and vibrations, from starts that learned potentials proposed, and r²SCAN+rVV10, optB88-vdW and RPBE are single points on those structures. optB88-vdW is close kin to rev-vdW-DF2, so their agreement shows little. RPBE has no dispersion, so it binds large fragments too weakly, to the slab and to each other. A star marks what is adsorbed. Energies are electronic, with no zero-point energy unless they say so. PET-MAD ran with D3 dispersion. The slab is Co48Si48, with its lowest 48 atoms held, in a cell of 1.17 nm² by 27.5 Å, with a dipole correction. Its k-mesh is 2×2 shifted for structures and 3×3 for energies, which are extrapolated from a Gaussian smearing of 0.2 eV. Each energy had a search for lower electronic states. rev-vdW-DF2's also tested for a magnet, and the other methods have spin only where it found one. In a bond or a structure the slab's atoms are marked (s) and the layer's (l), and z is from the slab's highest atom under the layer alone. Atoms count as bonded within 1.22 times the sum of their covalent radii plus 0.1 Å, and hollows of different stacking aren't told apart. Wavenumbers are with the slab held still, so by the reduced mass the stretch of a bond to one of its atoms is too low, by up to about half where that atom is much the lighter. The layer is held still too, so the stretch of a heavy atom's bond to one of its light atoms can be several times too low. The layer's copies are spectators, and whatever the equation names is added to them. Every structure has that same count, which stay whole on the slab but are arranged anew, and its energy is taken against the layer alone, as its own search arranged it, which needn't be the lowest way. What is added can squeeze the spectators into the rest of a small cell, which can cost more than on a wide face at this coverage. Only a metal atom that is added, bare or in a complex, may bond to spectators, and not if one of its ligands is their like. Any other bond to one counts as another species, and so as another step. Whether such a layer would form, or last at a process's temperature, isn't tested here. Each reactant and product is at its lowest found, in a cell of its own with the whole layer. But Si3H8* was sought by landing the free molecule, so a lower form may lie behind a barrier. A path may pass through such a form, and the values still count from the given one.", "the_layer_alone_in_rev-vdW-DF2": {"copies_by_their_bonds": {"P to 1 Co": 5}}, "search": "The learned potential PET-MAD began 18 scans and 40 guesses with the bonds half made, tried tops in 64 further arrangements of the spectators, and refined the lowest. DFT tried 3 of its lowest paths, and a lower one may exist. Moves between sites, of the spectators too, are taken to be faster than the step.", "known_errors": ["Against 15 barriers of small molecules on Ru, Rh, Ir and NiAl, derived from measurements (three are those of functionals that match molecular beams, one of them RPBE), the mean absolute error was 0.41 eV (46% of the mean size) in rev-vdW-DF2, 0.50 (55%) in r²SCAN+rVV10, 0.35 (39%) in optB88-vdW and 0.16 (18%) in RPBE. On average rev-vdW-DF2 put the 7 from the gas 0.56 eV (77%) too low, the 5 splittings on the surface 0.29 eV (31%) too low and the 3 recombinations 0.28 eV (22%) too high. In rev-vdW-DF2, 29 differences between them of over 0.2 eV (0.87 on average) were 58% off, and 86% had the right sign. So rev-vdW-DF2 missed our pass mark (0.2 eV and 25%, with differences under 50% off and 85% right in sign). RPBE met it. Trends between faces are barely tested. No measured case had a halogen, a precursor or a large ligand, or was on Mo or a silicide.", "That check is of clean faces. Among spectators only two values were checked, water's binding among O on Ru and CO's barrier to burning among O on Rh (with 0.44 of a layer, against the measured 0.5), and the mean absolute error was 0.18 eV (20% of the mean size) in rev-vdW-DF2, 0.33 (37%) in r²SCAN+rVV10, 0.18 (21%) in optB88-vdW and 0.27 (30%) in RPBE. These are too few for a pass.", "A lower arrangement may exist. A fragment that is no step's reactant has seldom had such a start.", "Of 161 random states and tops on covered faces, a search twice as long from another seed found one lower by over 0.1 eV for 29 (18%), by 1.12 eV at most, and only a higher one for 25. It found one for 1 of the 2 that had none.", "In 14 random cases with no spin in the narrower cells, VASP's r²SCAN+rVV10 gave the saddles' heights over their two ends within 0.008 eV of this program's on average (1.0% of their mean size), and 0.04 eV at worst."], "outcome": "The top is a saddle that was converged on DFT's forces, with a negative curvature along its mode. DFT relaxations from its two sides gave the structures before and after it. Those could stop at 0.05 eV/Å, so either may be a shelf and no true minimum.", "top_above_the_reactants_eV": {"covered": {"rev-vdW-DF2": 0.12, "r²SCAN+rVV10": 0.11, "optB88-vdW": 0.18, "RPBE": 0.23, "range": "0.12 eV, 75% of their mean size (0.07 eV without RPBE)"}, "clean": {"rev-vdW-DF2": 0.22, "r²SCAN+rVV10": 0.34, "optB88-vdW": 0.22, "RPBE": 0.21}}, "top_above_the_free_molecule_eV": {"covered": {"rev-vdW-DF2": -1.06, "r²SCAN+rVV10": -1.27, "optB88-vdW": -1.07, "RPBE": 0.3, "range": "1.57 eV, 170% of their mean size (0.21 eV without RPBE)", "signs": "differ, but only by RPBE's"}, "clean": {"rev-vdW-DF2": -3.25, "r²SCAN+rVV10": -3.67, "optB88-vdW": -2.94, "RPBE": -1.89}}, "top_above_the_products_eV": {"covered": {"rev-vdW-DF2": 0.11, "r²SCAN+rVV10": 0.11, "optB88-vdW": 0.19, "RPBE": 0.08, "range": "0.11 eV, 90% of their mean size (0.08 eV without RPBE)"}}, "reaction_energy_eV": {"covered": {"rev-vdW-DF2": 0.01, "r²SCAN+rVV10": 0.0, "optB88-vdW": -0.02, "RPBE": 0.15, "range": "0.17 eV, of values near zero (0.03 eV without RPBE)", "signs": "too near zero to tell"}}, "rise_of_the_top_from_the_clean_face_eV": {"rev-vdW-DF2": 2.19, "r²SCAN+rVV10": 2.39, "optB88-vdW": 1.86, "RPBE": 2.2, "range": "0.53 eV, 25% of their mean size (0.53 eV without RPBE)", "signs": "agree"}, "entrance": "PET-MAD pressed the molecule through the layer onto the slab and lifted it off in several ways, and DFT relaxed only the highest point of the lowest one or two, with the height of its centre held and springs that keep its bonds from stretching far, which can raise it. A point whose layer then moved by over 0.8 Å is passed over, so the easiest way in may be lower. It lay 4.7 Å from the slab, and at -0.25 eV against the free molecule in rev-vdW-DF2. So no clear barrier over the gas was seen, but the potential may hide one further in.", "rates": {"about": "By transition-state theory, at kT/h over the highest in free energy of the top and the two sides, with no tunnelling, diffusion or count of equivalent paths. Where two fragments meet, a constant is per site, and is to be multiplied by both coverages. The adsorbate's atoms vibrate harmonically on a rigid slab, with imaginary modes and those under 50 cm⁻¹ raised to that, which understates the entropy of what is loosely bound. They leave out the layer's own vibrations and the entropy of its arrangements.", "°C": [200, 300, 400], "forward": {"rev-vdW-DF2_zero_point_change_to_the_top_eV": -0.05, "rev-vdW-DF2_prefactor_over_the_top_at_300_°C_per_s": "5.8e+12", "log10_rate_constant_per_s": {"rev-vdW-DF2": [12.0, 12.2, 12.3], "r²SCAN+rVV10": [12.2, 12.3, 12.4], "optB88-vdW": [11.4, 11.7, 11.9], "RPBE": [10.8, 11.2, 11.5], "range": [1.4, 1.1, 0.9], "range_without_RPBE": [0.8, 0.6, 0.5]}}, "backward": {"rev-vdW-DF2_zero_point_change_to_the_top_eV": -0.03, "rev-vdW-DF2_prefactor_over_the_top_at_300_°C_per_s": "7.1e+12", "log10_rate_constant_per_s": {"rev-vdW-DF2": [11.9, 12.1, 12.3], "r²SCAN+rVV10": [12.0, 12.2, 12.3], "optB88-vdW": [11.0, 11.4, 11.6], "RPBE": [12.2, 12.4, 12.5], "range": [1.2, 1.0, 0.9], "range_without_RPBE": [1.0, 0.8, 0.7]}}, "from_the_gas": {"about": "Of an ideal gas that is trapped at every collision, and then either leaves or takes this step, on 15 sites a nm². It assumes a free way to where the path begins, which may be a ready hole in the layer, so the real chance may be orders of magnitude lower.", "collisions_per_site_and_s_at_10_Pa": [8400.0, 7600.0, 7000.0], "log10_chance_per_collision_if_the_way_in_is_free": {"rev-vdW-DF2": [0.0, 0.0, 0.0], "r²SCAN+rVV10": [0.0, 0.0, 0.0], "optB88-vdW": [0.0, 0.0, 0.0], "RPBE": [-8.3, -7.6, -7.1], "range": [8.3, 7.6, 7.1], "range_without_RPBE": [0.0, 0.0, 0.0]}}}, "in_rev-vdW-DF2": {"apart": {"Si3H8*": "Si to 1 Co; H to 1 Co", "H*": "H to 1 Co", "SiH3SiH2SiH2*": "Si to 1 Co and 1 Si"}, "along_the_path": {"before": {"eV_against_the_top_on_the_structures_mesh": -0.05, "parting_Si1–H2_Å": 1.82, "bonded": "Si to 1 Co and 1 Si; H to 1 Co"}, "top": {"eV_against_the_top_on_the_structures_mesh": 0.0, "parting_Si1–H2_Å": 2.26, "bonded": "Si to 1 Co and 1 Si; H to 1 Co"}, "after": {"eV_against_the_top_on_the_structures_mesh": -0.03, "parting_Si1–H2_Å": 2.58, "bonded": "Si to 1 Co and 1 Si; H to 2 Co"}}, "at_the_top": {"bonds_to_the_slab_Å": {"Si1–Co(s)": [2.27], "Si1–Si(s)": [2.78], "H2–Co(s)": [1.53]}, "own_bonds_Å": {"Si1–H3": 1.49, "Si1–H4": 1.55, "Si1–Si5": 2.36, "Si5–H6": 1.49, "Si5–H7": 1.5, "Si5–Si8": 2.35, "Si8–H9": 1.49, "Si8–H10": 1.49, "Si8–H11": 1.49}, "bader_charge_e": 0.08, "bader_charges_e": {"Si1": 1.34, "Si5": 1.33, "Si8": 1.98}, "work_function_eV": {"the_layer_alone": 5.52, "with_it": 5.36}, "wavenumbers_cm-1": "370i 42 53 90 90 102 117 173 256 369 383 397 429 478 493 545 620 636 699 733 849 900 909 916 920 1782 1856 2135 2149 2158 2159 2170 2178", "to_the_nearest_spectators_Å": ["H3–F(l) 2.53", "H4–F(l) 2.70", "Si5–F(l) 3.06"], "structure_Å": "Si1 0.00 0.00 2.08; H2 1.78 -0.39 0.75; H3 0.54 1.36 2.37; H4 -1.52 0.24 2.18; Si5 0.51 -1.16 4.07; H6 0.57 -2.65 3.95; H7 1.87 -0.67 4.47; Si8 -1.09 -0.43 5.62; H9 -1.22 1.06 5.49; H10 -2.42 -1.05 5.32; H11 -0.70 -0.76 7.02; Si(s) -1.71 0.51 -0.05; Co(s) 0.50 -0.52 -0.07; F(l) 2.26 3.16 2.87; F(l) -4.12 -0.30 2.64; F(l) -1.98 -2.41 2.80"}}, "notes": ["The clean face's top is no saddle."], "doubts": ["Some of these results are doubtful; see the notes after them."], "notes_on_the_results": {"doubts": ["In rev-vdW-DF2 2 of 4 starts of Si3H8* on the clean face didn't stay as they were. The lowest of those became SiH3SiH2SiH2* + H*, 0.19 eV above the given state, which may be short-lived.", "On PET-MAD 58 of 112 starts of Si3H8* on the clean face broke up, so it may split as it lands. Its state is only the lowest that stayed whole.", "In rev-vdW-DF2 1 of 6 starts of SiH3SiH2SiH2* didn't stay as they were. The lowest of those bonded to a spectator, or changed or pushed off one, 3.88 eV above the given state.", "In rev-vdW-DF2 1 of 3 starts of SiH3SiH2SiH2* on the clean face didn't stay as they were. The lowest of those became SiH3SiHSiH2* + H*, 0.14 eV above the given state, which may be short-lived."]}, "run_times": ["a search for a fragment's layers with the learned potential PET-MAD (132 atoms): 3,594 s on 16 vCPUs (AMD EPYC).", "anneals by molecular dynamics, and relaxations with a learned potential, and not DFT (116 atoms): 90 s on one shared H100.", "relaxations with a learned potential, and not DFT (116 atoms): 2 s on one shared H100.", "rev-vdW-DF2 relaxation of a slab in our DFT code, 4 runs (116 atoms): 132 to 266 s each on 16 vCPUs (AMD EPYC).", "rev-vdW-DF2 single point on a slab in our DFT code, with a search for lower electronic states, 4 runs (116 to 127 atoms): 48 to 1,002 s each on 16 vCPUs (AMD EPYC, Intel Xeon).", "a search for a fragment's poses with the learned potential PET-MAD (107 atoms): 1,563 s on 16 vCPUs (AMD EPYC).", "a search for a step's saddles with the learned potential PET-MAD, 2 runs (107 to 127 atoms): 1,410 to 4,857 s each on 16 vCPUs (AMD EPYC, Intel Xeon).", "a search for a fragment's poses among spectators with the learned potential PET-MAD (127 atoms): 1,324 s on 16 vCPUs (Intel Xeon).", "rev-vdW-DF2 search for a saddle and its ends in our DFT code, with the learned potential PET-MAD choosing the steps (127 atoms): 758 s on 16 vCPUs (AMD EPYC).", "r²SCAN+rVV10 single point on a slab in our DFT code, with a search for lower electronic states, 2 runs (116 to 127 atoms): 375 to 554 s each on 16 vCPUs (Intel Xeon).", "optB88-vdW single point on a slab in our DFT code, with a search for lower electronic states, 2 runs (116 to 127 atoms): 53 to 100 s each on 16 vCPUs (AMD EPYC, Intel Xeon).", "RPBE single point on a slab in our DFT code, with a search for lower electronic states, 2 runs (116 to 127 atoms): 67 to 105 s each on 16 vCPUs (AMD EPYC, Intel Xeon).", "rev-vdW-DF2 force constants of an adsorbate by finite differences in our DFT code, 2 runs (127 atoms): 1,405 to 1,960 s each on 16 vCPUs (Intel Xeon)."]}